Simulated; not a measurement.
{"formula": "Ag2Te4O11", "space_group": "P-1", "property": "surface energy and band edges", "of": {"face": "(0 1 0)", "termination": "half a plane of O, with half a plane of O at 1.38 Å and O at 1.55 Å beneath it as cut"}, "method": {"name": "r²SCAN on a slab, with HSE06 for the band edges that are marked so", "program": "dft", "known_error": "In our tests on ten faces, ionisation energies were on average 0.4 eV off in HSE06 and 0.8 in r²SCAN, and up to 1.1 and 1.7 too low (MgO), and seven faces' affinities 0.3 and 0.4 eV off on average, and up to 0.9 and 1.2; the surface energy is untested."}, "notes": ["The band edges are the crystal's own, and leave out the face's states in the gap.", "The cut isn't flat, but goes round some atoms.", "The slab is bare and stoichiometric. A learned potential (PET-OMat) chose its cut and starting positions, from which r²SCAN relaxed it, with its middle held. A reconstruction may have been missed.", "The values leave out spin–orbit coupling.", "The remaining notes are on the crystal's structure and ground state.", "r²SCAN puts Cu's and Ag's filled d levels too high, so such a compound's gap is typically 0.8 to 1.5 eV too narrow, and can close."], "structure": {"cell": {"a": 7.303, "b": 7.401, "c": 9.671, "alpha": 95.39, "beta": 93.33, "gamma": 119.51}, "sites": [["Ag", "2i", 0.0106, 0.3239, 0.1489], ["Ag", "2i", 0.2302, 0.2207, 0.4883], ["Te", "2i", -0.0041, 0.181, 0.8285], ["Te", "2i", 0.2247, 0.7145, 0.4985], ["Te", "2i", 0.4862, 0.6876, 0.8102], ["Te", "2i", 0.4892, 0.1921, 0.8135], ["O", "2i", 0.0592, 0.8013, 0.3625], ["O", "2i", 0.079, 0.4402, 0.3991], ["O", "2i", 0.2048, 0.1067, 0.7412], ["O", "2i", 0.2151, 0.5031, 0.8612], ["O", "2i", 0.2324, 0.1339, 0.235], ["O", "2i", 0.2297, 0.7325, 0.123], ["O", "2i", 0.3866, 0.8908, 0.7995], ["O", "2i", 0.3923, 0.1825, 0.9971], ["O", "2i", 0.3938, 0.5932, 0.6152], ["O", "2i", 0.4109, 0.5079, 0.1687], ["O", "2i", 0.4656, 0.8118, 0.3811]], "relaxed_in": "r²SCAN", "starting_structure": "a calculated one from the Materials Project", "slab": {"atoms": 102, "thickness_A": 19.1, "surface_cell": {"a": 7.3, "b": 9.67, "gamma": 86.7}}}, "values": {"surface_energy_J_per_m2": 0.75, "ionisation_energy_eV": 7.43, "electron_affinity_eV": 5.57, "ionisation_energy_hse06_eV": 8.14, "electron_affinity_hse06_eV": 5.34, "gap_at_face_eV": 1.52, "filled_surface_states_above_valence_top_eV": 0.35, "tensile_surface_stress_averaged_over_directions_N_per_m": 0.0, "outer_atoms_move_out_from_slab_middle_A": {"O": -0.31}}, "ground_state": {"method": "r²SCAN", "program": "dft", "energy_above_hull_meV_per_atom": 0, "magnetic_order": "none"}, "notes_on_the_results": {"notes": ["The cut breaks 5.7 Ag–O (2.64 to 2.82 Å) and 5.7 Te–O (1.97 to 2.09 Å) bonds per nm², besides 2.8 Ag–O (3.11 Å) contacts, for the two new faces together.", "Another cut of this face gives 0.72 J/m²."]}, "run_times": {"this_property": ["The learned potential PET-OMat, first guess at the structure, which DFT may not use (34 atoms): 17 s on 4 vCPUs (AMD EPYC).", "The learned potential PET-OMat, screening and relaxations of candidate slabs, 3 runs (at most 128 atoms): from 2.5 min (1 face) to 15 min (14 faces) on 16 vCPUs, summing to 21 min.", "r²SCAN relaxation in a fixed cell, 2 runs (68 atoms, 9 k-points, cell with vacuum, 12 steps): 57 to 85 s each on 16 vCPUs (AMD EPYC).", "r²SCAN relaxation in a fixed cell (102 atoms, 9 k-points, cell with vacuum, 7 steps): 5 s on one H100 GPU.", "r²SCAN single point, 5 runs: from 20 s (34 atoms, 3×3×3 k-mesh) to 90 s (102 atoms, 9 k-points, cell with vacuum) on 4 vCPUs, summing to 4.0 min.", "r²SCAN single point (34 atoms, 528 k-points): 1.9 min on 16 vCPUs (AMD EPYC).", "r²SCAN relaxation in a fixed cell, 8 runs (cell with vacuum): from 67 s (68 atoms, 6 k-points, 12 steps) to 6.6 min (102 atoms, 20 k-points, 9 steps) on 16 vCPUs (Intel Xeon), summing to 22 min.", "r²SCAN single point, 13 runs: from 16 s (68 atoms, 9 k-points, cell with vacuum) to 9.2 min (102 atoms, 48 k-points, cell with vacuum) on 16 vCPUs, summing to 18 min.", "r²SCAN single point with band energies, 5 runs: from 16 s (34 atoms, 24 k-points, bands at 1 k-point) to 3.8 min (102 atoms, 48 k-points, bands at 17 k-points, cell with vacuum) on 16 vCPUs, summing to 10 min.", "HSE06 single point with band energies (34 atoms, 24 k-points, bands at 7 k-points): 55 s on 32 vCPUs (Intel Xeon).", "HSE06 single point, 5 runs (68 atoms, cell with vacuum): from 1.8 min (4 k-points) to 7.7 min (9 k-points) on 16 vCPUs, summing to 16 min.", "r²SCAN single point with band energies (102 atoms, 9 k-points, bands at 20 k-points, cell with vacuum): 5 s on one H100 GPU.", "r²SCAN single point with band energies (34 atoms, 18 k-points, bands at 1 k-point): 14 s on 4 vCPUs (Intel Xeon 6975P-C).", "Together these used 25 vCPU-hours and 10 s of an H100.", "These runs were for 5 cuts of its faces together."]}}